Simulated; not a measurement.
{"formula": "CaSiO3", "space_group": "P2_1/m", "property": "orbital make-up of the electronic states", "method": {"name": "r²SCAN, with Löwdin's projections of the states", "program": "our DFT code", "known_error": "In our tests on 61 crystals, our DFT code and VASP agreed within 0.05 eV on a centre and 1 point on a share nine times in ten, but another choice of orbitals often changes a share by 10 to 60% of itself, and typically moves a centre by 0.1 eV, or by 0.3 for an early metal's d and 0.7 for a metal's p."}, "notes": ["Our DFT code projects the states on free atoms' orbitals, made orthogonal by Löwdin's method, and our own script averages over energy, so counts and shares are approximate.", "A shell's centre is the mean energy of the middle 80% of its filled states, over all its element's atoms, and its marks are the means around their 10% and 90% points. Its count includes its share of the bonds, so a formally empty shell has one too.", "What a shell has below the lowest energy that is counted, as in the 2s bands of N, O and F, is left out, so its count can be short.", "Energies are from the valence-band top, and states are counted down to −12 eV. A shell may have gaps between its marks, so its centre is a mean and needn't be a level. Weight in a distant band can pull a mark far out, and the centre too.", "The shares of the highest filled and the lowest empty state are means over any states that are degenerate with them. Those within 0.3 eV can differ, since a flatter band nearby can outweigh that state.", "The empty d shell of Ca is projected on for the shares, and not for the counts.", "The d shell of Ca is wide enough to take in part of the neighbours' states, so its weight in the filled states can be too high.", "The remaining notes are on the crystal's structure and ground state.", "The gap in r²SCAN is typically 20 to 30% too narrow, by our tests."], "caution": "Some of these results are doubtful; see the notes after them.", "values": {"filled_shells": {"Si 3p": {"electrons_per_atom": 0.9, "centre_eV": -4.16, "lower_mark_eV": -7.1, "upper_mark_eV": -1.6}, "O 2p": {"electrons_per_atom": 5.2, "centre_eV": -2.39, "lower_mark_eV": -5.5, "upper_mark_eV": -0.5}}, "shares_within_0.3_eV_of_the_valence_band_top_percent": {"O 2p": 96, "Ca 3d": 1, "Si 3p": 1, "the rest": 2}, "shares_within_0.3_eV_of_the_conduction_band_bottom_percent": {"Ca 3d": 7, "O 2p": 3, "Si 3p": 1, "the rest": 89}, "shares_of_the_highest_filled_state_percent": {"O 2p": 97, "Ca 3d": 1, "the rest": 2}, "shares_of_the_lowest_empty_state_percent": {"Ca 3d": 6, "O 2p": 1, "the rest": 93}}, "structure": {"cell": {"a": 7.03, "b": 6.972, "c": 8.078, "beta": 97.02}, "sites": [["Ca", "2e", 0.0098, 0.25, 0.0105], ["Ca", "2e", 0.0943, 0.25, 0.6248], ["Ca", "2e", 0.6379, 0.25, 0.2958], ["Si", "2e", 0.5165, 0.25, 0.8616], ["Si", "4f", 0.2452, 0.0185, 0.3263], ["O", "2e", 0.2929, 0.25, 0.8767], ["O", "2e", 0.2988, 0.25, 0.3376], ["O", "2e", 0.6715, 0.25, 0.0242], ["O", "4f", 0.059, 0.517, 0.1944], ["O", "4f", 0.2051, 0.5462, 0.5085], ["O", "4f", 0.4414, 0.5634, 0.2611]], "relaxed_in": "r²SCAN", "starting_structure": "a calculated one from the Open Quantum Materials Database"}, "ground_state": {"method": "r²SCAN", "program": "our DFT code", "energy_above_hull_meV_per_atom": 56, "magnetic_order": "none"}, "notes_on_the_results": {"notes": ["The rest of the states lies in shells that aren't named, such as most elements' outer s, or in no orbital, as between the atoms. At the conduction-band bottom it is so large that the named shells are a poor description. Most metals' empty p shells aren't projected on, so their neighbours' counts and shares take in part of that weight.", "The remaining notes are on the crystal's structure and ground state.", "The crystal's relaxation began in space group P-1 with 30 atoms in the primitive cell, and ended within 0.03 Å of the higher symmetry of space group P2_1/m.", "The crystal lies 56 meV per atom above another structure of this formula, a measured one (COD 9005777) in space group P-1."]}, "run_times": {"this_property": ["Our DFT code, r²SCAN single point with density of states, 2 runs (30 atoms, 48 k-points, 448-point k-mesh for the density of states): 79 to 84 s each on 16 vCPUs (AMD EPYC).", "Of these, the runs added for the analysis of the shells (methods run: r²SCAN) used 21 vCPU-minutes.", "Of these, the runs added for the analysis of the band edges (methods run: r²SCAN) used 22 vCPU-minutes.", "A calculation may also rest on runs that weren't added for it."]}}